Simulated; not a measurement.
{"title": "Infrared bands before and after a step. First ligand exchange, on hydroxylated monoclinic HfO₂(-111), with 2.3 terminal OH and 2.3 bridging OH per nm²: AlEt₃ monomer binds at O–H and loses Et as C₂H₆", "sort": "first ligand exchange", "process": "Steps of this sort occur in a precursor's half-cycle of atomic layer deposition. These molecules and this surface are one of many combinations that were calculated for comparison, and need not be a working process.", "equation": "O–H* + AlEt₃ → O–AlEt₂* + C₂H₆", "notation": "A star marks what is bound to the surface. Et is ethyl. AlEt₃ arrives as a monomer.", "surface": "hydroxylated monoclinic HfO₂(-111), with 2.3 terminal OH and 2.3 bridging OH per nm²", "molecules": ["AlEt₃, triethylaluminium", "C₂H₆, ethane"], "series": [{"series": "on several surfaces: AlEt₃ monomer binds at X–H and loses Et as C₂H₆", "what_changes": "the surface", "here": "hydroxylated monoclinic HfO₂(-111), with 2.3 terminal OH and 2.3 bridging OH per nm²"}, {"series": "on hydroxylated monoclinic HfO₂(-111), with 2.3 terminal OH and 2.3 bridging OH per nm²: MEt₃ binds at O–H and loses Et as C₂H₆", "what_changes": "the central atom M", "here": "Al (monomer)"}, {"series": "on hydroxylated monoclinic HfO₂(-111), with 2.3 terminal OH and 2.3 bridging OH per nm²: AlL₃ binds at O–H and loses L as HL", "what_changes": "the ligand L", "here": "Et (monomer)"}], "method": {"structures": "The slab was cut from the bulk crystal, with 3 trilayers, of which the lowest is held. Water was split on it, at places that were sought with the learned potential PET-MAD and ranked in r²SCAN+rVV10. Its back has the same ending, which is held too. The cell has r²SCAN+rVV10's own lattice constants. A terminal OH can lean over to bridge two Hf at almost no change of energy, so an adsorbate can move it. On the like face of ZrO₂ every OH is bridging. A learned potential (or in a few steps a rule) proposed the step's product, and r²SCAN+rVV10 in our DFT code relaxed it and the surface before the step. Lower forms may exist. The periodic cell is 11.87 by 12.09 Å at 114°, with about 10 Å of vacuum along z. For this record each method relaxed all but the 45 held atoms again, in that same cell, by our quasi-Newton optimiser on VASP's forces, to 0.015 eV/Å unless a doubt says otherwise.", "dft": "Plane-wave PAW DFT in VASP 6.6.1, with a cutoff of 520 eV, the Γ point alone, Gaussian smearing of 0.01 eV, a dipole correction, and no spin unless a note says so. A value is r²SCAN+rVV10's unless it names another method.", "vibrations": "Each method's force constants are from central differences of its forces, at ±0.03 Å, or ±0.015 Å for an H on C, N, O, F or another H. Only the atoms whose positions are listed move: the added and the reacting groups, some other groups whose bond to H the step stretches, shortens or turns, and some of the atoms that hold them. The others are held in place, and atoms that a translation of the slab relates share their constants.", "bands": "A band gathers nearby modes with one assignment, and gives their summed intensity and their mean wavenumber, weighted by the intensities of r²SCAN+rVV10's modes. Another method's modes, and those with every moving H replaced by D, are matched by overlap, and left out where that is poor. Modes under 300 cm⁻¹ aren't given, nor the slab's own, nor most that are dark because like groups move out of phase. A band's coupling is the kinetic energy that the held neighbours would have as free masses, as a share of its own. It's stated from 4%, where the band is less sure, and the band is left out from 8%, or from 30% for a ligand's own motion. Some that are given still lie among the slab's own phonons, and would mix with them.", "assignments": "Our code makes the assignments, by each bond's share of the potential energy and the bends' kinetic energies. Shares are rough for bends, and for bonds in a ring or a bridge, so a name with a share under half is unsure too. “On” lists a group's bonded neighbours, and a dash says nothing of a bond's order. Symmetric and antisymmetric compare a bridge's bonds to like atoms, and otherwise the like bonds of the atom that is named first. A skeletal bend changes the directions of the named atom's bonds to heavy atoms. Its share is scaled down above 1100 cm⁻¹, where such motion is mostly recoil. A group is called hydrogen-bonded if its H points towards a C, N, O or F within 2.2 Å, and weakly so within 2.6 Å. Those limits are 2.3 and 2.9 Å for a heavier chalcogen or halogen, and 1.8 and 2.05 Å for a hydride. A force constant is the Cartesian one between the bond's two atoms, along the bond, and not a valence one.", "intensities": "An intensity is the usual double-harmonic one, per mole of cells, for only the named directions of the field. The normal one is from the slope of the whole cell's dipole, so it includes the slab's screening, and is that for a field in the vacuum. That slope is found from the forces in fields of ±0.1 V/Å in PBEsol, and otherwise from the displacements. The in-plane one sums both directions, from PBEsol's Born charges by perturbation theory, with no dipole correction. These are rough on so few k-points, and what their sum misses zero by is taken off the slab's own heavy atoms. ", "anharmonicity": "“With anharmonicity” is an estimate for stretches of H, which takes each bond as a Morse oscillator whose exponent is from DFT's forces at ±0.06 Å, with one exponent for all of a carbon's H. It's rough for hydrogen-bonded groups."}, "known_errors": ["Against 27 measured bands of groups on oxides and nitrides, mostly as powders or films, r²SCAN+rVV10's wavenumbers (with anharmonicity for stretches of H, and otherwise harmonic) are a median 1.5% off, or 27 cm⁻¹, with 11 too high. 25 are within 6%, and the worst is 9% off. Of 24 differences of 20 cm⁻¹ or more between like bands, 19 have the right sign, and their median error is 60%. 2 more measured bands couldn't be matched with a calculated one. 1 hadn't finished, and couldn't turn the verdict. That missed our marks, which were a median of 2.5%, nine in ten within 6%, four signs in five, and differences to 50%.", "Intensities weren't checked on surfaces. In 21 measured bands of 8 small gases, r²SCAN+rVV10's are a median 18% off, and lie between 0.7 and 1.6 times the measured ones, which are themselves unsure by 10 to 20%.", "The former's intensities of over 10 km/mol changed by a median of under 1% (at most 87%).", "The former's intensities of over 10 km/mol changed by a median 3% (at most 25%).", "Wavenumbers are unscaled, and are for this one structure at rest, with its periodic images moving in phase. Overtones, Fermi resonances, line widths, temperature, other conformers and sites, and coupling to groups that are held are all left out."], "before_the_step": {"moving_atoms": "HfH₂O₂", "modes_given": "7 of 15", "bands": [{"assignment": "O–H stretch of OH on Hf", "at": "O122", "modes": 1, "harmonic_per_cm": {"r²SCAN+rVV10": 3811, "rev-vdW-DF2": 3684, "PBEsol": 3703}, "with_anharmonicity_per_cm": 3625, "harmonic_with_D_per_cm": 2774, "bond_Å": {"r²SCAN+rVV10": 0.961, "rev-vdW-DF2": 0.972, "PBEsol": 0.972}, "force_constant_eV_per_Å2": 49.7}, {"assignment": "O–H stretch of hydrogen-bonded OH on two Hf", "at": "O116", "modes": 1, "harmonic_per_cm": {"r²SCAN+rVV10": 3115, "rev-vdW-DF2": 2949, "PBEsol": 2689}, "with_anharmonicity_per_cm": 2816, "harmonic_with_D_per_cm": 2273, "bond_Å": {"r²SCAN+rVV10": 0.997, "rev-vdW-DF2": 1.012, "PBEsol": 1.029}, "force_constant_eV_per_Å2": 34.0, "hydrogen_bond": "1.73 Å from H to O"}, {"assignment": "bend of OH on two Hf", "at": "O116", "modes": 1, "harmonic_per_cm": {"r²SCAN+rVV10": 1088, "rev-vdW-DF2": 1079, "PBEsol": 1146}, "harmonic_with_D_per_cm": 789, "normal_intensity_km_per_mol": {"r²SCAN+rVV10": 0.4, "rev-vdW-DF2": 0.2, "PBEsol": 0.0}}, {"assignment": "bend of OH on two Hf", "at": "O116", "modes": 1, "harmonic_per_cm": {"r²SCAN+rVV10": 945, "rev-vdW-DF2": 947, "PBEsol": 1021}, "harmonic_with_D_per_cm": 687}, {"assignment": "bend of OH on Hf", "at": "O122", "modes": 1, "harmonic_per_cm": {"r²SCAN+rVV10": 691, "rev-vdW-DF2": 679, "PBEsol": 686}, "in_plane_intensity_km_per_mol": {"PBEsol": 86}}, {"assignment": "Hf–O stretch of OH on Hf", "at": "O122", "share_percent": 69, "mixed_with": "torsion of OH on Hf (25%)", "modes": 1, "harmonic_per_cm": {"r²SCAN+rVV10": 539, "rev-vdW-DF2": 526}, "normal_intensity_km_per_mol": {"r²SCAN+rVV10": 1.4, "rev-vdW-DF2": 17}, "bond_Å": {"r²SCAN+rVV10": 2.037, "rev-vdW-DF2": 2.05, "PBEsol": 2.049}, "force_constant_eV_per_Å2": 12.6}, {"assignment": "torsion of OH on Hf", "at": "O122", "share_percent": 57, "mixed_with": "Hf–O stretch of OH on Hf (30%)", "modes": 1, "harmonic_per_cm": {"r²SCAN+rVV10": 533, "rev-vdW-DF2": 511}, "normal_intensity_km_per_mol": {"r²SCAN+rVV10": 61, "rev-vdW-DF2": 44}}], "strongest_left_out_for_their_coupling": ["antisymmetric Hf–O stretch of OH on two Hf", "symmetric Hf–O stretch of OH on two Hf"], "agreement": "rev-vdW-DF2's wavenumbers lie a mean 2.5% below r²SCAN+rVV10's, and it agrees on the order of 3 of 3 pairs of bands 20 to 200 cm⁻¹ apart. PBEsol's wavenumbers lie a mean 0.8% below r²SCAN+rVV10's, and it agrees on the order of 1 of 1 pair of bands 20 to 200 cm⁻¹ apart.", "positions_Å": "Hf98 7.59 1.93 13.55; O116 6.02 -0.96 14.84; H119 6.53 -0.21 15.24; O122 7.30 1.33 15.47; H125 8.08 1.29 16.02"}, "after_the_step": {"moving_atoms": "AlHf₃C₄H₁₁O₂", "modes_given": "38 of 63", "bands": [{"assignment": "O–H stretch of weakly hydrogen-bonded OH on Al and Hf", "at": "O122", "modes": 1, "harmonic_per_cm": {"r²SCAN+rVV10": 3714, "rev-vdW-DF2": 3587, "PBEsol": 3580}, "with_anharmonicity_per_cm": 3522, "harmonic_with_D_per_cm": 2702, "bond_Å": {"r²SCAN+rVV10": 0.967, "rev-vdW-DF2": 0.977, "PBEsol": 0.979}, "force_constant_eV_per_Å2": 46.7, "hydrogen_bond": "2.56 Å from H to C"}, {"assignment": "antisymmetric C–H stretch of CH₃ on C", "at": "C128 C142", "modes": 3, "harmonic_per_cm": {"r²SCAN+rVV10": 3044, "rev-vdW-DF2": 2962, "PBEsol": 2984}, "range_per_cm": [3033, 3073], "by_field_per_cm": {"normal": 3036, "in_plane": 3049}, "with_anharmonicity_per_cm": 2911, "harmonic_with_D_per_cm": 2252, "normal_intensity_km_per_mol": {"r²SCAN+rVV10": 68, "rev-vdW-DF2": 61, "PBEsol": 32}, "in_plane_intensity_km_per_mol": {"PBEsol": 94}, "bond_Å": {"r²SCAN+rVV10": 1.096, "rev-vdW-DF2": 1.104, "PBEsol": 1.106}, "force_constant_eV_per_Å2": 29.0}, {"assignment": "C–H stretch of CH₃ on C", "at": "C128", "modes": 1, "harmonic_per_cm": {"r²SCAN+rVV10": 3027, "rev-vdW-DF2": 2946, "PBEsol": 2965}, "with_anharmonicity_per_cm": 2894, "harmonic_with_D_per_cm": 2224, "normal_intensity_km_per_mol": {"r²SCAN+rVV10": 17, "rev-vdW-DF2": 19, "PBEsol": 19}, "in_plane_intensity_km_per_mol": {"PBEsol": 10}, "bond_Å": {"r²SCAN+rVV10": 1.095, "rev-vdW-DF2": 1.104, "PBEsol": 1.105}, "force_constant_eV_per_Å2": 29.2}, {"assignment": "antisymmetric C–H stretch of CH₂ on Al and C", "at": "C143", "share_percent": 58, "mixed_with": "antisymmetric C–H stretch of CH₃ on C (42%)", "modes": 1, "harmonic_per_cm": {"r²SCAN+rVV10": 3011, "rev-vdW-DF2": 2931, "PBEsol": 2956}, "with_anharmonicity_per_cm": 2878, "harmonic_with_D_per_cm": 2226, "normal_intensity_km_per_mol": {"r²SCAN+rVV10": 0.3, "rev-vdW-DF2": 0.0, "PBEsol": 0.2}, "in_plane_intensity_km_per_mol": {"PBEsol": 2.3}, "bond_Å": {"r²SCAN+rVV10": 1.099, "rev-vdW-DF2": 1.107, "PBEsol": 1.108}, "force_constant_eV_per_Å2": 28.7}, {"assignment": "C–H stretch of CH₂ on Al and C", "at": "C129", "modes": 1, "harmonic_per_cm": {"r²SCAN+rVV10": 2994, "rev-vdW-DF2": 2912, "PBEsol": 2932}, "with_anharmonicity_per_cm": 2856, "harmonic_with_D_per_cm": 2198, "normal_intensity_km_per_mol": {"r²SCAN+rVV10": 8.1, "rev-vdW-DF2": 8.8, "PBEsol": 5.1}, "in_plane_intensity_km_per_mol": {"PBEsol": 14}, "bond_Å": {"r²SCAN+rVV10": 1.101, "rev-vdW-DF2": 1.109, "PBEsol": 1.11}, "force_constant_eV_per_Å2": 28.5}, {"assignment": "symmetric C–H stretch of CH₂ on Al and C", "at": "C143", "modes": 1, "harmonic_per_cm": {"r²SCAN+rVV10": 2981, "rev-vdW-DF2": 2904, "PBEsol": 2923}, "with_anharmonicity_per_cm": 2849, "harmonic_with_D_per_cm": 2167, "normal_intensity_km_per_mol": {"r²SCAN+rVV10": 5.4, "rev-vdW-DF2": 7.5, "PBEsol": 5.7}, "in_plane_intensity_km_per_mol": {"PBEsol": 24}, "bond_Å": {"r²SCAN+rVV10": 1.099, "rev-vdW-DF2": 1.108, "PBEsol": 1.108}, "force_constant_eV_per_Å2": 28.6}, {"assignment": "symmetric C–H stretch of CH₃ on C", "at": "C142", "modes": 1, "harmonic_per_cm": {"r²SCAN+rVV10": 2969, "rev-vdW-DF2": 2898, "PBEsol": 2909}, "with_anharmonicity_per_cm": 2836, "harmonic_with_D_per_cm": 2135, "normal_intensity_km_per_mol": {"r²SCAN+rVV10": 11, "rev-vdW-DF2": 2.0, "PBEsol": 0.6}, "in_plane_intensity_km_per_mol": {"PBEsol": 62}, "bond_Å": {"r²SCAN+rVV10": 1.098, "rev-vdW-DF2": 1.106, "PBEsol": 1.107}, "force_constant_eV_per_Å2": 28.1}, {"assignment": "C–H stretch of CH₃ on C", "at": "C128", "modes": 1, "harmonic_per_cm": {"r²SCAN+rVV10": 2930, "rev-vdW-DF2": 2859, "PBEsol": 2862}, "with_anharmonicity_per_cm": 2797, "harmonic_with_D_per_cm": 2121, "normal_intensity_km_per_mol": {"r²SCAN+rVV10": 39, "rev-vdW-DF2": 36, "PBEsol": 32}, "in_plane_intensity_km_per_mol": {"PBEsol": 77}, "bond_Å": {"r²SCAN+rVV10": 1.103, "rev-vdW-DF2": 1.111, "PBEsol": 1.113}, "force_constant_eV_per_Å2": 26.6}, {"assignment": "C–H stretch of CH₂ on Al and C", "at": "C129", "modes": 1, "harmonic_per_cm": {"r²SCAN+rVV10": 2896, "rev-vdW-DF2": 2824, "PBEsol": 2854}, "with_anharmonicity_per_cm": 2758, "harmonic_with_D_per_cm": 2114, "normal_intensity_km_per_mol": {"r²SCAN+rVV10": 17, "rev-vdW-DF2": 17, "PBEsol": 6.6}, "in_plane_intensity_km_per_mol": {"PBEsol": 97}, "bond_Å": {"r²SCAN+rVV10": 1.108, "rev-vdW-DF2": 1.116, "PBEsol": 1.116}, "force_constant_eV_per_Å2": 26.1}, {"assignment": "antisymmetric deformation of CH₃ on C", "at": "C128 C142", "modes": 4, "harmonic_per_cm": {"r²SCAN+rVV10": 1483, "rev-vdW-DF2": 1436, "PBEsol": 1415}, "range_per_cm": [1464, 1499], "harmonic_with_D_per_cm": 1070, "normal_intensity_km_per_mol": {"r²SCAN+rVV10": 4.9, "rev-vdW-DF2": 5.0, "PBEsol": 6.2}, "in_plane_intensity_km_per_mol": {"PBEsol": 18}}, {"assignment": "scissor of CH₂ on Al and C", "at": "C129 C143", "modes": 2, "harmonic_per_cm": {"r²SCAN+rVV10": 1434, "rev-vdW-DF2": 1393, "PBEsol": 1368}, "range_per_cm": [1430, 1435], "harmonic_with_D_per_cm": 1048, "normal_intensity_km_per_mol": {"r²SCAN+rVV10": 4.8, "rev-vdW-DF2": 4.4, "PBEsol": 6.0}, "in_plane_intensity_km_per_mol": {"PBEsol": 2.8}}, {"assignment": "umbrella of CH₃ on C", "at": "C128 C142", "modes": 2, "harmonic_per_cm": {"r²SCAN+rVV10": 1375, "rev-vdW-DF2": 1343, "PBEsol": 1322}, "range_per_cm": [1373, 1378], "normal_intensity_km_per_mol": {"r²SCAN+rVV10": 0.0, "rev-vdW-DF2": 0.0, "PBEsol": 0.1}, "in_plane_intensity_km_per_mol": {"PBEsol": 2.0}}, {"assignment": "twist of CH₂ on Al and C", "at": "C143", "share_percent": 45, "mixed_with": "rock of CH₃ on C (42%)", "modes": 1, "harmonic_per_cm": {"r²SCAN+rVV10": 1252, "rev-vdW-DF2": 1214, "PBEsol": 1200}, "harmonic_with_D_per_cm": 971, "normal_intensity_km_per_mol": {"r²SCAN+rVV10": 0.5, "rev-vdW-DF2": 0.4, "PBEsol": 0.4}, "in_plane_intensity_km_per_mol": {"PBEsol": 2.8}}, {"assignment": "wag of CH₂ on Al and C", "at": "C129 C143", "share_percent": 48, "mixed_with": "rock of CH₃ on C (38%)", "modes": 2, "harmonic_per_cm": {"r²SCAN+rVV10": 1212, "rev-vdW-DF2": 1181, "PBEsol": 1165}, "range_per_cm": [1209, 1214], "harmonic_with_D_per_cm": 1013, "normal_intensity_km_per_mol": {"r²SCAN+rVV10": 3.8, "rev-vdW-DF2": 2.8, "PBEsol": 3.7}, "in_plane_intensity_km_per_mol": {"PBEsol": 10}}, {"assignment": "rock of CH₃ on C", "at": "C128", "share_percent": 39, "mixed_with": "twist of CH₂ on Al and C (32%)", "modes": 1, "harmonic_per_cm": {"r²SCAN+rVV10": 1196, "rev-vdW-DF2": 1166, "PBEsol": 1144}, "harmonic_with_D_per_cm": 937, "normal_intensity_km_per_mol": {"r²SCAN+rVV10": 0.7, "rev-vdW-DF2": 0.6, "PBEsol": 0.9}, "in_plane_intensity_km_per_mol": {"PBEsol": 8.3}}, {"assignment": "C–C stretch of CH₃ on C", "at": "C128 C142", "modes": 2, "harmonic_per_cm": {"r²SCAN+rVV10": 1004, "rev-vdW-DF2": 984, "PBEsol": 1008}, "range_per_cm": [1000, 1008], "harmonic_with_D_per_cm": 871, "normal_intensity_km_per_mol": {"r²SCAN+rVV10": 3.9, "rev-vdW-DF2": 2.9, "PBEsol": 1.1}, "in_plane_intensity_km_per_mol": {"PBEsol": 40}, "bond_Å": {"r²SCAN+rVV10": 1.535, "rev-vdW-DF2": 1.538, "PBEsol": 1.53}, "force_constant_eV_per_Å2": 17.2}, {"assignment": "bend of OH on Al and Hf", "at": "O122", "share_percent": 76, "modes": 1, "harmonic_per_cm": {"r²SCAN+rVV10": 967, "rev-vdW-DF2": 944, "PBEsol": 917}}, {"assignment": "rock of CH₃ on C", "at": "C128 C142", "share_percent": 55, "mixed_with": "twist of CH₂ on Al and C (20%); wag of CH₂ on Al and C (16%)", "modes": 4, "harmonic_per_cm": {"r²SCAN+rVV10": 944, "rev-vdW-DF2": 919, "PBEsol": 906}, "range_per_cm": [888, 965], "by_field_per_cm": {"normal": 958, "in_plane": 941}, "harmonic_with_D_per_cm": 697, "normal_intensity_km_per_mol": {"r²SCAN+rVV10": 13, "rev-vdW-DF2": 2.9, "PBEsol": 38}, "in_plane_intensity_km_per_mol": {"PBEsol": 130}}, {"assignment": "Al–O stretch of O on Al and two Hf", "at": "O116", "share_percent": 53, "mixed_with": "skeletal bend at Hf on six O (17%)", "modes": 1, "harmonic_per_cm": {"r²SCAN+rVV10": 766, "rev-vdW-DF2": 726, "PBEsol": 743}, "harmonic_with_D_per_cm": 776, "bond_Å": {"r²SCAN+rVV10": 1.78, "rev-vdW-DF2": 1.803, "PBEsol": 1.791}, "force_constant_eV_per_Å2": 12.7}, {"assignment": "antisymmetric Al–C stretch of CH₂ on Al and C", "at": "C129 C143", "share_percent": 44, "mixed_with": "bend of OH on Al and Hf (18%)", "modes": 1, "harmonic_per_cm": {"r²SCAN+rVV10": 647, "rev-vdW-DF2": 627, "PBEsol": 628}, "normal_intensity_km_per_mol": {"r²SCAN+rVV10": 0.3, "rev-vdW-DF2": 1.5, "PBEsol": 8.3}, "bond_Å": {"r²SCAN+rVV10": 1.985, "rev-vdW-DF2": 1.995, "PBEsol": 1.99}, "force_constant_eV_per_Å2": 10.6}, {"assignment": "rock of CH₂ on Al and C", "at": "C129 C143", "share_percent": 25, "mixed_with": "Al–O stretch of OH on Al and Hf (24%); bend of OH on Al and Hf (23%)", "modes": 1, "harmonic_per_cm": {"r²SCAN+rVV10": 641, "rev-vdW-DF2": 619, "PBEsol": 622}}, {"assignment": "Al–O stretch of OH on Al and Hf", "at": "O122", "share_percent": 35, "mixed_with": "rock of CH₂ on Al and C (34%)", "modes": 1, "harmonic_per_cm": {"r²SCAN+rVV10": 615, "rev-vdW-DF2": 598, "PBEsol": 599}, "normal_intensity_km_per_mol": {"r²SCAN+rVV10": 0.1, "rev-vdW-DF2": 4.6, "PBEsol": 0.0}, "bond_Å": {"r²SCAN+rVV10": 1.84, "rev-vdW-DF2": 1.863, "PBEsol": 1.852}, "force_constant_eV_per_Å2": 9.0}, {"assignment": "bend of OH on Al and Hf", "at": "O122", "share_percent": 43, "mixed_with": "Al–C stretch of CH₂ on Al and C (19%)", "modes": 1, "harmonic_per_cm": {"r²SCAN+rVV10": 590, "rev-vdW-DF2": 567, "PBEsol": 569}, "normal_intensity_km_per_mol": {"r²SCAN+rVV10": 0.2, "rev-vdW-DF2": 0.3, "PBEsol": 0.3}}, {"assignment": "rock of CH₂ on Al and C", "at": "C129 C143", "share_percent": 38, "mixed_with": "Al–C stretch of CH₂ on Al and C (26%)", "modes": 1, "harmonic_per_cm": {"r²SCAN+rVV10": 555, "rev-vdW-DF2": 539, "PBEsol": 534}, "normal_intensity_km_per_mol": {"r²SCAN+rVV10": 0.6, "rev-vdW-DF2": 0.6, "PBEsol": 1.3}}, {"assignment": "symmetric Al–C stretch of CH₂ on Al and C", "at": "C129 C143", "share_percent": 51, "mixed_with": "Hf–O stretch of OH on Al and Hf (15%)", "modes": 1, "harmonic_per_cm": {"r²SCAN+rVV10": 541, "rev-vdW-DF2": 525, "PBEsol": 523}, "normal_intensity_km_per_mol": {"r²SCAN+rVV10": 0.1, "rev-vdW-DF2": 0.0, "PBEsol": 1.0}, "bond_Å": {"r²SCAN+rVV10": 1.998, "rev-vdW-DF2": 2.007, "PBEsol": 2.004}, "force_constant_eV_per_Å2": 9.9}, {"assignment": "Hf–O stretch of OH on Al and Hf", "at": "O122", "share_percent": 60, "modes": 1, "harmonic_per_cm": {"r²SCAN+rVV10": 434, "rev-vdW-DF2": 418, "PBEsol": 420}, "harmonic_with_D_per_cm": 405, "in_plane_intensity_km_per_mol": {"PBEsol": 0.4}, "bond_Å": {"r²SCAN+rVV10": 2.153, "rev-vdW-DF2": 2.164, "PBEsol": 2.15}, "force_constant_eV_per_Å2": 6.3}], "strongest_left_out_for_their_coupling": ["antisymmetric Hf–O stretch of O on Al and two Hf", "skeletal bend at Al on two C and two O"], "agreement": "rev-vdW-DF2's wavenumbers lie a mean 2.9% below r²SCAN+rVV10's, and it agrees on the order of 58 of 58 pairs of bands 20 to 200 cm⁻¹ apart. PBEsol's wavenumbers lie a mean 3.0% below r²SCAN+rVV10's, and it agrees on the order of 58 of 58 pairs of bands 20 to 200 cm⁻¹ apart."}, "difference_spectrum": {"about": "r²SCAN+rVV10's harmonic spectrum of the moving groups alone, after the step less before, for a field along the normal, with Gaussian lines 20 cm⁻¹ wide at half height. These are its largest peaks above 1140 cm⁻¹ that come from the bands given, each as the km/mol of one line of the same height. A band that only shifts makes a loss beside a gain, though one of the two can be too low or too weak to be listed. Gases aren't included. Nor are any groups that were held, whose intensities can change by as much or more, as an adsorbate screens or turns them.", "peaks": [{"per_cm": 3811, "mostly": "O–H stretch of OH on Hf"}, {"per_cm": 3714, "mostly": "O–H stretch of weakly hydrogen-bonded OH on Al and Hf"}, {"per_cm": 3115, "mostly": "O–H stretch of hydrogen-bonded OH on two Hf"}, {"per_cm": 3073, "gain": 4.4, "mostly": "antisymmetric C–H stretch of CH₃ on C"}, {"per_cm": 3032, "gain": 76, "mostly": "antisymmetric C–H stretch of CH₃ on C"}, {"per_cm": 2973, "gain": 14, "mostly": "symmetric C–H stretch of CH₃ on C"}, {"per_cm": 2930, "gain": 39, "mostly": "C–H stretch of CH₃ on C"}, {"per_cm": 2896, "gain": 17, "mostly": "C–H stretch of CH₂ on Al and C"}, {"per_cm": 1497, "gain": 2.1, "mostly": "antisymmetric deformation of CH₃ on C"}, {"per_cm": 1465, "gain": 2.2, "mostly": "antisymmetric deformation of CH₃ on C"}, {"per_cm": 1434, "gain": 4.7, "mostly": "scissor of CH₂ on Al and C"}, {"per_cm": 1209, "mostly": "wag of CH₂ on Al and C"}], "held_groups": "By PBEsol's forces in fields of ±0.1 V/Å, and with each bond as a local mode, the held bonds' stretches' summed normal intensity goes from 104 to 74 km/mol for 4 O–H."}, "run_times": ["r²SCAN+rVV10 relaxation in VASP, after a rough warm-up in PBEsol, 3 runs (126 to 140 atoms): 1,582 to 7,788 s each on 32 vCPUs (AMD EPYC).", "r²SCAN+rVV10 force constants and dipole derivatives by finite differences in VASP, after a rough warm-up in PBEsol, 9 runs (126 to 140 atoms): 4,319 to 10,538 s each on 32 vCPUs (AMD EPYC, Intel Xeon).", "rev-vdW-DF2 relaxation in VASP, after a rough warm-up in PBEsol, 3 runs (126 to 140 atoms): 1,130 to 11,230 s each on 16 vCPUs (AMD EPYC).", "rev-vdW-DF2 force constants and dipole derivatives by finite differences in VASP, after a rough warm-up in PBEsol, 6 runs (126 to 140 atoms): 2,759 to 16,909 s each on 16 vCPUs (AMD EPYC, Intel Xeon).", "PBEsol relaxation in VASP, after a rough warm-up in PBEsol, 3 runs (126 to 140 atoms): 1,282 to 9,622 s each on 16 vCPUs (AMD EPYC).", "PBEsol force constants and dipole derivatives by finite differences in VASP, after a rough warm-up in PBEsol, 6 runs (126 to 140 atoms): 1,502 to 10,924 s each on 16 vCPUs (AMD EPYC, Intel Xeon).", "PBEsol Born charges by perturbation theory in VASP, after a rough warm-up in PBEsol, 2 runs (126 to 140 atoms): 9,593 to 9,848 s each on 16 vCPUs (AMD EPYC).", "PBEsol forces in two fields along the normal in VASP, after a rough warm-up in PBEsol, 2 runs (126 to 140 atoms): 695 to 901 s each on 16 vCPUs (AMD EPYC, Intel Xeon)."]}